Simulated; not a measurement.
{"formula": "IrBrCl2", "space_group": "C2/m", "property": "one free layer's structure and bands, and the energy to peel it off the crystal", "method": {"name": "r²SCAN+rVV10, with HSE06 for the gap that is marked so", "program": "dft", "known_error": "In our tests its exfoliation energies lay within the wide scatter of measurements for three crystals and 35% under the one measurement for a fourth, the gaps of 11 monolayers were on average a fifth narrower than tunnelling spectra give on a substrate (which itself narrows them), and the ionisation energies of three dichalcogenides were within 0.15 eV of the usual values on a substrate, so that with the narrow gaps their affinities came out 0.4 to 0.6 eV too large, while wide-gap BN's ionisation energy was 1.5 eV too small. Those tests were all without HSE06."}, "notes": ["Here k is in the reciprocal vectors of the layer's cell.", "The layer's other figures leave out spin–orbit coupling.", "The shortest contact between the crystal's layers is Cl–Cl.", "The layer was relaxed with about 14 Å of vacuum between its images, keeping its symmetry, and wasn't tested for distortions or unstable vibrations. Its cell is converged to about 0.3% by its stress, with any steps made between relaxations in fixed cells.", "The space group and the ground state are the bulk crystal's, as are the sizes of the errors in the later notes, though their warnings about the method hold for the layer too.", "The remaining notes are on the crystal's structure and ground state.", "In our tests on compounds of Rh, Ir, Pd, Pt or Au with oxygen or a halogen, the gap in r²SCAN+rVV10 was typically 30 to 50% narrower than HSE06's, which may itself be too wide."], "caution": "Some of these results are doubtful; see the notes after them.", "values": {"exfoliation_energy_meV_per_Å2": 14.9, "exfoliation_energy_meV_per_atom": 61, "layer_band_gap_eV": 2.25, "layer_gap_is_direct": null, "layer_least_direct_gap_eV": 2.33, "layer_least_direct_gap_at": "a point near k = (0.06, 0.39)", "layer_band_gap_hse06_eV": 3.33, "layer_band_gap_with_spin_orbit_eV": 2.13, "layer_ionisation_energy_eV": 6.25, "layer_electron_affinity_eV": 4.0, "layer_magnetic_order": "none", "layer_thickness_between_outermost_nuclei_Å": 2.78, "layer_strain_when_freed_percent": {"least": -0.2, "greatest": 0.1}, "layer_spacing_in_the_crystal_Å": 5.74, "shortest_contact_between_layers_Å": 3.62}, "structure": {"free_layer": {"layer_group_in_its_standard_setting": "c2/m11", "cell": {"a": 6.063, "b": 6.177, "gamma": 119.39}, "columns": ["element", "x", "y", "height_Å"], "atoms": [["Ir", 0.1689, 0.3379, 0.0], ["Ir", 0.831, 0.6621, 0.0], ["Br", 0.8435, 0.0, -1.391], ["Br", 0.1565, 0.0, 1.391], ["Cl", 0.1455, 0.6455, -1.304], ["Cl", 0.5, 0.3545, -1.304], ["Cl", 0.5, 0.6455, 1.304], ["Cl", 0.8545, 0.3545, 1.304]], "relaxed_in": "r²SCAN+rVV10"}, "bulk_crystal": {"cell": {"a": 6.059, "b": 10.79, "c": 6.012, "beta": 107.44}, "sites": [["Ir", "4g", 0, 0.1688, 0], ["Br", "4i", 0.2281, 0, 0.2421], ["Cl", "8j", 0.2443, 0.3227, 0.2268]], "relaxed_in": "r²SCAN+rVV10", "starting_structure": "a calculated one, made by putting other elements into a structure from the Materials Project or the Crystallography Open Database and relaxing it with the learned potential PET-OMat"}}, "ground_state": {"method": "r²SCAN+rVV10", "program": "dft", "energy_above_hull_meV_per_atom": 2, "magnetic_order": "none"}, "notes_on_the_results": {"notes": ["The layer's gap comes out indirect, with its valence top at k = (0, 0.5) and its conduction bottom at a point near k = (0.21, 0.2), but by under 0.1 eV, too little for the method to settle.", "In HSE06, by the DFT code, at the same positions and without spin–orbit coupling, the layer's gap is 3.33 eV, indirect by 0.10 eV. The crystal's gap in HSE06 is 2.96 eV.", "In the DFT code's r²SCAN+rVV10, the layer's gap is 2.13 eV with spin–orbit coupling and 2.25 eV without."]}, "run_times": {"this_property": ["r²SCAN+rVV10 single point, 9 runs (8 atoms): from 5 s (80 k-points) to 10 s (16 k-points, cell with vacuum) on 4 vCPUs (AMD EPYC), summing to 55 s.", "r²SCAN+rVV10 relaxation in a fixed cell, 4 runs (8 atoms, 16 k-points, cell with vacuum): from 9 s (5 steps) to 15 s (4 steps) on 4 vCPUs (AMD EPYC), summing to 44 s.", "r²SCAN+rVV10 single point with band energies, 4 runs (8 atoms, 16 k-points, cell with vacuum): from 7 s to 19 s (both of those: bands at 34 k-points) on 16 vCPUs, summing to 46 s.", "r²SCAN+rVV10 single point with band energies, 2 runs (8 atoms, 16 k-points, bands at 15 k-points, cell with vacuum): 8 s each on 4 vCPUs (AMD EPYC).", "HSE06 single point with band energies (8 atoms, 30 k-points, bands at 6 k-points, cell with vacuum): 30 s on 32 vCPUs (Intel Xeon).", "HSE06 single point with band energies (8 atoms, 60 k-points, bands at 7 k-points): 15 s on 16 vCPUs (AMD EPYC).", "r²SCAN+rVV10+SOC single point with band energies, 2 runs (8 atoms, 12 k-points, cell with vacuum): 11 s (bands at 13 k-points) and 11 s (with a search for the band edges over many further k-points) on 16 vCPUs (AMD EPYC).", "Together these used 46 vCPU-minutes."]}}